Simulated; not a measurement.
{"material": "Li2AgGe", "space_group": "R-3m (166)", "method": "Plane-wave PAW DFT in our DFT code, on a perfect, fully ordered crystal, which may really be disordered, or stable only at another pressure or temperature. The main method, r²SCAN, relaxed it at 0 K within its space group, and searched its primitive cell for a lower electronic or magnetic state. Its Fermi surface is in r²SCAN, PBEsol, LAK (the meta-GGA of Lebeda, Aschebrock and Kümmel), HSE06 and r²SCAN with spin–orbit coupling, all from that structure and any moments, with no further search. Spin–orbit coupling is left out unless it's named. The interpolated bands were cut into sheets at a row of energies, for a thermal mean at 295 K, and Chambers's formula was summed over the electrons' semiclassical orbits on them, without magnetic breakdown. Except in any section on phonons, the scattering isn't calculated. Every state is assumed to have either the same mean free path λ or the same relaxation time, whose size then cancels from the weak-field Hall coefficient.", "definitions": "The Hall tensor R is that of E = (R B) × J, and is negative for electrons. Its mean is a third of its trace. The Hall density is 1/|eR|, from that mean, and counts the carriers only for a single round pocket. ρλ is the resistivity times an equal path, and its mean is that of the mean conductivity. The Hall mobility is the size of the mean R over the mean resistivity, so in an anisotropic metal it mixes directions. It's left out where the anisotropy is extreme, or puts it above the mobility for every choice of axes. The ballistic conductance is per area of the named plane. x lies along a, y in the plane of a and b, and z at right angles to both.", "tests": "Our tests, as shares of a Hall tensor's largest component (or of 0.5e-10 m³/C, if that is more), for assumed scattering: in the main method, finer meshes and sheets moved about 4,000 metals' tensors at 0 K by a median 0.3%, about one in 100 by over 10%, and the worst by 56%. Our own sum over the triangles stands in for the orbits where the usual sheets failed, where ρλ differs over tenfold between directions, or where the tensors at 0 and 295 K lie very far apart. In PBEsol, VASP with BoltzTraP2 repeated 131 cells of up to 8 atoms within a median 2.5% for equal paths and 5% for equal times, though a tenth were over about 20% off, and the worst 73%. The finer settings moved the mean transverse magnetoresistance at 100 T nm by a median 0.3% of itself and up to 20%, where it's over 0.001%. HSE06's k-mesh is twice as coarse as the others', and neither it nor the phonons' meshes were tested.", "lab_check": "Our Hall coefficients missed their lab check, which was fixed beforehand for equal paths. In 15 nonmagnetic compounds at room temperature, two of them silicides and none an aluminide, the main method's differed from the measured ones by a median 59%, with one sign wrong, and 5 of 14 elements' signs were wrong too. For equal times the compounds' differed by 57%, with no sign wrong. With the phonons' own scattering they differed by 39%, with no sign wrong, in the 14 that gave a value. Most of the measurements are of films or were read off figures, and three doubtful ones were left out. Other studies of three of our worst misses, which we looked for only afterwards, differ from those used by up to tenfold and lie nearer to ours, so these figures may overstate our errors up to twofold.", "doubts": ["Some of these results are doubtful; see the notes after them."], "with_the_phonons'_scattering": "Its phonons weren't calculated, so its stability is unchecked too.", "Hall_coefficient_at_295_K_for_assumed_scattering_1e-10_m3_C": {"r²SCAN": {"equal_mean_free_paths": {"field along a": 4.42, "field along c": 4.0, "mean": 4.28}, "equal_relaxation_times": {"field along a": 0.577, "field along c": 4.26, "mean": 1.8}}, "PBEsol": {"equal_mean_free_paths": {"field along a": 3.89, "field along c": 3.63, "mean": 3.81}, "equal_relaxation_times": {"field along a": 0.254, "field along c": 3.77, "mean": 1.43}}, "LAK": {"equal_mean_free_paths": {"field along a": 4.4, "field along c": 4.07, "mean": 4.29}, "equal_relaxation_times": {"field along a": 0.783, "field along c": 4.28, "mean": 1.95}}, "HSE06": {"equal_mean_free_paths": {"field along a": 4.09, "field along c": 3.96, "mean": 4.05}, "equal_relaxation_times": {"field along a": 0.823, "field along c": 4.3, "mean": 1.98}}, "r²SCAN with spin–orbit coupling": {"equal_mean_free_paths": {"field along a": 4.4, "field along c": 4.04, "mean": 4.28}, "equal_relaxation_times": {"field along a": 0.533, "field along c": 4.33, "mean": 1.8}}}, "its_mean_for_equal_paths": {"sign": "All 5 methods with a value have it positive, though they share that assumption.", "range_across_methods_1e-10_m3_C": 0.48, "as_percent_of_their_mean_size": 12.0}, "from_that_mean": {"r²SCAN": {"sign": "as of holes", "Hall_density_1e22_per_cm3": 1.46, "Hall_density_per_atom": 0.222, "Hall_mobility_for_each_nm_of_path_cm2_V_s": 1.87}, "PBEsol": {"sign": "as of holes", "Hall_density_1e22_per_cm3": 1.64, "Hall_density_per_atom": 0.249, "Hall_mobility_for_each_nm_of_path_cm2_V_s": 1.68}, "LAK": {"sign": "as of holes", "Hall_density_1e22_per_cm3": 1.46, "Hall_density_per_atom": 0.221, "Hall_mobility_for_each_nm_of_path_cm2_V_s": 1.86}, "HSE06": {"sign": "as of holes", "Hall_density_1e22_per_cm3": 1.54, "Hall_density_per_atom": 0.235, "Hall_mobility_for_each_nm_of_path_cm2_V_s": 1.75}, "r²SCAN with spin–orbit coupling": {"sign": "as of holes", "Hall_density_1e22_per_cm3": 1.46, "Hall_density_per_atom": 0.222, "Hall_mobility_for_each_nm_of_path_cm2_V_s": 1.86}}, "by_band_in_r²SCAN_for_equal_paths": {"about": "The bands near the Fermi level, upwards in energy, but for those with next to no part. Two that a screw axis sticks together on a face of the zone count as one.", "bands": [{"percent_of_the_conductivity": 7.0, "part_of_the_mean_Hall_coefficient_1e-10_m3_C": 0.44}, {"percent_of_the_conductivity": 8.6, "part_of_the_mean_Hall_coefficient_1e-10_m3_C": 0.466}, {"percent_of_the_conductivity": 11.5, "part_of_the_mean_Hall_coefficient_1e-10_m3_C": 0.591}, {"percent_of_the_conductivity": 14.5, "part_of_the_mean_Hall_coefficient_1e-10_m3_C": 0.604}, {"percent_of_the_conductivity": 19.6, "part_of_the_mean_Hall_coefficient_1e-10_m3_C": 1.67}, {"percent_of_the_conductivity": 38.7, "part_of_the_mean_Hall_coefficient_1e-10_m3_C": 0.513}]}, "magnetoresistance": {"about": "The rise of the resistivity in a field, in % and to no finer than 0.001, for equal paths. It depends only on the field times the path. A mean is over fields and currents along x, y and z. These values have no lab check.", "transverse_mean": {"r²SCAN": {"100 T nm": 1.7, "1000 T nm": 56.0}, "PBEsol": {"100 T nm": 1.9, "1000 T nm": 59.0}, "LAK": {"100 T nm": 1.7, "1000 T nm": 55.0}, "HSE06": {"100 T nm": 1.6, "1000 T nm": 56.0}, "r²SCAN with spin–orbit coupling": {"100 T nm": 1.6, "1000 T nm": 56.0}}, "longitudinal_mean": {"r²SCAN": {"100 T nm": 1.3, "1000 T nm": 20.0}, "PBEsol": {"100 T nm": 1.3, "1000 T nm": 20.0}, "LAK": {"100 T nm": 1.4, "1000 T nm": 21.0}, "HSE06": {"100 T nm": 1.3, "1000 T nm": 20.0}, "r²SCAN with spin–orbit coupling": {"100 T nm": 1.2, "1000 T nm": 20.0}}, "in_r²SCAN_at_100_T_nm": {"field along x": {"current along x": 0.46, "current along y": 0.37, "current along z": 3.3}, "field along y": {"current along x": 0.36, "current along y": 0.46, "current along z": 3.3}, "field along z": {"current along x": 1.4, "current along y": 1.4, "current along z": 3.1}}}, "Fermi_surface": {"r²SCAN": {"rho_lambda_1e-16_ohm_m2": {"along a": 17.1, "along c": 72.1, "mean": 22.9}, "mean_speed_1e5_m_s": 9.34, "ballistic_conductance_1e15_S_m2": {"(0001)": 0.176, "(10-10)": 0.397, "(11-20)": 0.388, "(10-11)": 0.396}}, "PBEsol": {"rho_lambda_1e-16_ohm_m2": {"along a": 17.0, "along c": 66.2, "mean": 22.6}, "mean_speed_1e5_m_s": 8.99, "ballistic_conductance_1e15_S_m2": {"(0001)": 0.185, "(10-10)": 0.4, "(11-20)": 0.392, "(10-11)": 0.399}}, "LAK": {"rho_lambda_1e-16_ohm_m2": {"along a": 17.1, "along c": 74.5, "mean": 23.1}, "mean_speed_1e5_m_s": 9.48, "ballistic_conductance_1e15_S_m2": {"(0001)": 0.172, "(10-10)": 0.395, "(11-20)": 0.386, "(10-11)": 0.394}}, "HSE06": {"rho_lambda_1e-16_ohm_m2": {"along a": 17.1, "along c": 75.5, "mean": 23.1}, "mean_speed_1e5_m_s": 10.3, "ballistic_conductance_1e15_S_m2": {"(0001)": 0.171, "(10-10)": 0.395, "(11-20)": 0.386, "(10-11)": 0.394}}, "r²SCAN with spin–orbit coupling": {"rho_lambda_1e-16_ohm_m2": {"along a": 17.1, "along c": 73.2, "mean": 23.0}, "mean_speed_1e5_m_s": 9.26, "ballistic_conductance_1e15_S_m2": {"(0001)": 0.174, "(10-10)": 0.396, "(11-20)": 0.387, "(10-11)": 0.395}}}, "at_0_K": {"Hall_coefficient_1e-10_m3_C": {"r²SCAN": {"equal_mean_free_paths": {"field along a": 4.5, "field along c": 4.01, "mean": 4.33}, "equal_relaxation_times": {"field along a": 0.668, "field along c": 4.25, "mean": 1.86}}}, "largest_change_of_a_component_with_finer_meshes_and_sheets_in_r²SCAN": {"equal_mean_free_paths": {"1e-10_m3_C": 0.019, "percent_of_the_largest_component": 0.4}, "equal_relaxation_times": {"1e-10_m3_C": 0.003, "percent_of_the_largest_component": 0.1}}}, "copper_calculated_likewise": {"Hall_coefficient_at_295_K_1e-10_m3_C": {"with_the_phonons'_scattering": {"r²SCAN": -0.399, "PBEsol": -0.389, "RPBE": -0.477}, "equal_mean_free_paths": {"r²SCAN": -0.357, "PBEsol": -0.358, "LAK": -0.35, "HSE06": -0.375}, "equal_relaxation_times": {"r²SCAN": -0.452, "PBEsol": -0.453, "LAK": -0.444, "HSE06": -0.472}}, "transverse_magnetoresistance_at_100_T_nm_percent": {"r²SCAN": 0.027, "PBEsol": 0.027, "LAK": 0.027, "HSE06": 0.028}}, "structure_in_r²SCAN": {"conventional_cell": {"lengths_A": [4.444, 4.444, 42.688], "angles_deg": [90.0, 90.0, 120.0]}, "primitive_vectors_A": [[2.222, 1.2829, 14.2293], [-2.222, 1.2829, 14.2293], [0.0, -2.5657, 14.2293]], "fractional_sites": [["Li", 0.0927, 0.0927, 0.0927], ["Li", 0.9073, 0.9073, 0.9073], ["Li", 0.1542, 0.1542, 0.1542], ["Li", 0.8458, 0.8458, 0.8458], ["Li", 0.3421, 0.3421, 0.3421], ["Li", 0.6579, 0.6579, 0.6579], ["Li", 0.4035, 0.4035, 0.4035], ["Li", 0.5965, 0.5965, 0.5965], ["Ag", 0.2804, 0.2804, 0.2804], ["Ag", 0.7196, 0.7196, 0.7196], ["Ag", 0.465, 0.465, 0.465], ["Ag", 0.535, 0.535, 0.535], ["Ge", 0.0297, 0.0297, 0.0297], ["Ge", 0.9703, 0.9703, 0.9703], ["Ge", 0.2166, 0.2166, 0.2166], ["Ge", 0.7834, 0.7834, 0.7834]]}, "notes_on_the_results": {"doubts": ["In HSE06 the program warned of a possible lower state, with a gap or unpaired spins, though true metals can get that warning too. None was searched for.", "In r²SCAN its ρλ differs 4.2-fold between directions, so a polycrystal's Hall coefficient can lie far from this mean."]}, "run_times": ["r²SCAN relaxation of the crystal, with a search for lower electronic states, in our DFT code (16 atoms): 310 s on 32 vCPUs (AMD EPYC).", "r²SCAN Fermi sheets at 295 K, with their orbits in a magnetic field, in our DFT code (16 atoms): 286 s on 16 vCPUs (Intel Xeon).", "r²SCAN Fermi sheets at 0 K, with their orbits in a magnetic field, in our DFT code, 2 runs (16 atoms): 41 to 98 s each on 16 vCPUs (AMD EPYC).", "PBEsol Fermi sheets at 295 K, with their orbits in a magnetic field, in our DFT code (16 atoms): 351 s on 16 vCPUs (Intel Xeon).", "LAK Fermi sheets at 295 K, with their orbits in a magnetic field, in our DFT code (16 atoms): 179 s on 16 vCPUs (Intel Xeon).", "HSE06 Fermi sheets at 295 K, with their orbits in a magnetic field, in our DFT code (16 atoms): 568 s on 16 vCPUs (Intel Xeon).", "r²SCAN with spin–orbit coupling Fermi sheets at 295 K, with their orbits in a magnetic field, in our DFT code (16 atoms): 418 s on 16 vCPUs (Intel Xeon)."]}